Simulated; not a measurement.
{"formula": "Li2PdAl", "space_group": "F-43m", "property": "plasma frequency and Fermi velocity", "method": {"name": "r²SCAN", "program": "The DFT code and BoltzTraP2 26.3.1", "known_error": "In our tests on 28 metals, its plasma frequencies missed the measured ones by 13% in the median and were mostly too high, most of all in the magnets Fe and FeSn, at 1.7 and 2.6 times the measured."}, "notes": ["BoltzTraP2 interpolated the bands from 120 irreducible k-points. The sums over the Fermi surface are at 300 K, without spin–orbit coupling. The plasma frequency is Drude's, unscreened. All electrons are taken to have one mean free path λ, which isn't calculated. Correlations that make electrons heavier are left out."], "values": {"plasma_frequency_eV": 7.64, "rms_fermi_velocity_1e5_m_per_s": 9.46, "resistivity_times_mean_free_path_1e-16_ohm_m2": 8.23}, "structure": {"cell": {"a": 6.066}, "sites": [["Li", "4a", 0, 0, 0], ["Li", "4c", 0.25, 0.25, 0.25], ["Pd", "4b", 0.5, 0.5, 0.5], ["Al", "4d", 0.75, 0.75, 0.75]], "relaxed_in": "r²SCAN", "starting_structure": "a measured one from the Crystallography Open Database"}, "ground_state": {"method": "r²SCAN", "program": "dft", "energy_above_hull_meV_per_atom": 11, "magnetic_order": "none"}, "notes_on_the_results": {"notes": ["On their own k-mesh, these sums have 0.35 states per eV and atom at the Fermi level."]}, "run_times": {"this_property": ["r²SCAN single point with band energies, 3 runs (4 atoms, 9×9×9 k-mesh): from 5 s (bands at 56 k-points) to 14 s (bands at 320 k-points) on 4 vCPUs (AMD EPYC), summing to 26 s.", "BoltzTraP2, band interpolation and Boltzmann transport, 2 runs (4 atoms, 3 bands): 10 s (120 irreducible k-points) and 11 s (56 irreducible k-points) on 4 vCPUs (AMD EPYC).", "Together these used 3.1 vCPU-minutes."]}}